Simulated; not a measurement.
{"formula": "K3SbS4", "space_group": "Cmc2_1", "property": "the optical frequencies, with the atoms that move in each", "method": {"name": "lattice dynamics at Γ, starting from the crystal as relaxed in HSEsol", "program": "our DFT code", "run_in": "HSEsol", "as_run": ["Our DFT code calculated the vibrations at Γ by perturbation theory in HSEsol, for the relaxed crystal. The force constants come from a coarser k-mesh than usual, and are corrected by the change that r²SCAN shows between the two."], "in_general": "The harmonic frequencies at the zone centre of the primitive cell are calculated in the ground state's own method and magnetic order, for a metal or an insulator. They leave out the longitudinal shift, anharmonicity and the rest of the zone, so they can't show that a crystal is stable. Against 15 or more crystals' measurements, r²SCAN's and HSE06's highest frequency was typically 2 or 3% off, more if soft. Our DFT code gives the force constants, or VASP the forces on displaced atoms, from which our own scripts take them. The scripts impose the crystal's symmetry and the acoustic sum rule, and find the modes."}, "notes": ["Our DFT code calculated the vibrations at Γ by perturbation theory in HSEsol, for the relaxed crystal. The force constants come from a coarser k-mesh than usual, and are corrected by the change that r²SCAN shows between the two."], "caution": "Some of these results are doubtful; see the notes after them.", "values": {"lowest_optical_vibration_at_Γ_in_cm⁻¹": 13, "highest_vibration_at_Γ_without_the_longitudinal_shift_in_cm⁻¹": 394}, "structure": {"cell": {"a": 10.621, "b": 11.283, "c": 7.65}, "sites": [["K", "4a", 0, 0.198, 0], ["K", "8b", 0.2209, 0.4656, 0.0077], ["Sb", "4a", 0, 0.2572, 0.5013], ["S", "4a", 0, 0.0734, 0.3612], ["S", "4a", 0, 0.4087, 0.2936], ["S", "8b", 0.1788, 0.2733, 0.6758]], "relaxed_in": "HSEsol", "starting_structure": "a measured one from the Crystallography Open Database"}, "notes_on_the_results": {"notes": ["Optical vibrations at Γ in cm⁻¹, each with the element that has the largest share of its kinetic energy: 13 (72% K), 49 (43% K), 54 (45% Sb), 56 (82% K), 57 (40% Sb), 58 (82% K), 61 (57% K), 81 (76% K), 83 (82% K), 87 (56% K), 88 (53% K), 96 (52% K), 103 (84% K), 113 (87% K), 114 (76% K), 120 (60% S), 121 (83% S), 123 (48% S), 132 (72% K), 133 (50% K), 138 (49% K), 138 (75% K), 140 (81% K), 140 (62% K), 143 (51% K), 145 (74% K), 150 (58% K), 174 (95% S), 175 (95% S), 176 (95% S), 177 (99% S), 190 (75% S), 191 (76% S), 191 (77% S), 196 (85% S), 197 (79% S), 198 (80% S), 369 (99% S), 369 (100% S), 379 (76% S), 382 (76% S), 385 (76% S), 388 (73% S), 390 (73% S), 394 (73% S). In a polar crystal these are the transverse frequencies.", "The lowest frequency is too near zero to tell whether the crystal would distort, since for such a vibration a real one under 20 cm⁻¹ can't be told from an imaginary one.", "Each element's frequency in cm⁻¹, if one of its atoms moved in every primitive cell, all in step, with the other atoms held, as a root mean square over sites and directions: K 111, Sb 214 and S 236. The root mean square of all the frequencies at Γ, with the three acoustic ones as zero, is 195 cm⁻¹."], "on_the_method": {"caveats": ["The lowest frequency is too near zero to tell whether the crystal would distort, since for such a vibration a real one under 20 cm⁻¹ can't be told from an imaginary one."]}}, "run_times": {"this_calculation": ["Our DFT code, HSEsol DFPT Γ-point phonons with their ground state (16 atoms, 3×3×3 k-mesh): 35 min on 32 vCPUs (Intel Xeon).", "Our DFT code, r²SCAN DFPT Γ-point phonons with their ground state, 2 runs (16 atoms): 40 s (3×3×3 k-mesh) and 43 s (32 k-points) on 16 vCPUs (Intel Xeon).", "Together these used 19 vCPU-hours."]}}